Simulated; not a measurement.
{"formula": "La2Ti2O7", "space_group": "P2_1", "property": "point defect", "of": {"defect": "interstitial La"}, "method": {"name": "r²SCAN supercell at one k-point, searched from several starting structures in PBEsol, relaxed in VASP, given its energies by single points in our DFT code, corrected for its size, and set against HSE06's band edges", "program": "VASP 6.6.1 for the supercells' structures, with our DFT code for their energies, our DFT code for the band edges and the permittivity, and pydefect 0.10.1 for the correction", "known_error": "This sort of defect wasn't checked systematically, but donors' levels deeper than 0.1 eV were 0.4 eV from measured ones on average, and anion vacancies' 0.6 eV; formation energies were 0.5 eV off for Schottky and Frenkel pairs, nearly all in halides, and a like calculation of neutral oxygen vacancies was 0.8 eV off. All those tests but the oxygen vacancies' had VASP's energies for the supercells, and not our DFT code's. The cells weren't relaxed again in our DFT code, which would usually change the energies only slightly. A capture's relaxation and emission peak are more sensitive to that."}, "notes": ["Charges from +3 to +1 were calculated, in a supercell of 88 atoms whose images lie 9.6 Å apart. There, at one mean-value k-point, away from Γ, VASP relaxed 65 defect structures with PBEsol, and then, with r²SCAN, the best at each charge that the defect held. A relaxation stops, often at its first step in the second functional, once it is predicted to gain under 4 meV more in the first or 8 meV in the second, and that gain is counted. One that runs out of steps may have up to 50 meV left. The size correction (after Kumagai and Oba) uses a static permittivity of 39 to 93 by axis.", "Only its likeliest places were calculated, so a lower one may have been missed. Only the nearest neighbours are listed, so longer bonds may be left out. In such a compound of Ti, HSE06's gap may be too wide as well as too narrow, and the levels' depths err with it. The edges' error also passes into the formation energies of charged states, and of those with a shallow or localised carrier.", "The remaining notes are on the crystal's structure and ground state.", "In a wide-gap oxide of Ti, V, Nb, Ta, Mo or W, the gap in r²SCAN is typically 0 to 15% below the measured edge of absorption, by our tests."], "caution": "Some of these results are doubtful; see the notes after them.", "values": {"host_band_gap_eV": 4.48, "stable_charges": [3, 2, 1], "further_charges_may_be_stable": true, "transition_levels": [{"charges": "+3/+2", "above_valence_band_eV": 3.86, "below_conduction_band_eV": 0.62, "kind": "electron localised at the defect"}, {"charges": "+2/+1", "above_valence_band_eV": null, "below_conduction_band_eV": null}], "formation_energy_with_fermi_level_at_valence_band_top_eV": {"+3": -7.94, "+2": -4.08, "+1": null}, "formation_energy_with_fermi_level_in_mid_gap_eV": -1.21, "growth_for_these_energies": {"favours_the_defect": "most", "chemical_potentials_from_elements_at_0_K_eV": {"La": -2.7}, "in_equilibrium_with": ["solid La₅Ti₅O₁₇", "solid La₂TiO₅ from the Materials Project"]}, "opposite_growth": {"chemical_potentials_from_elements_at_0_K_eV": {"La": -8.33}, "in_equilibrium_with": ["O₂ gas at 1000 K and 1 bar", "solid La₂Ti₄O₁₁ (structure by analogy)"], "adds_to_formation_energy_eV": 5.63}, "unpaired_electrons": {"+3": 0, "+2": 1}, "capture_of_a_carrier": {"charge_before": 2, "captures": "hole", "zero_phonon_line_eV": 3.86, "relaxation_energy_eV": 0.84, "mean_phonon_energy_meV": 73, "huang_rhys_factor": 11.6, "classical_barrier_to_nonradiative_capture_eV": 2.71, "emission_peak_if_radiative_eV": 3.02, "emission_width_at_300_K_eV": 0.62}}, "structure": {"cell": {"a": 7.784, "b": 5.564, "c": 13.078, "beta": 98.57}, "sites": [["La", "2a", 0.1474, 0, 0.0819], ["La", "2a", 0.2267, 0.5906, 0.4026], ["La", "2a", 0.2792, 0.0963, 0.6148], ["La", "2a", 0.3505, 0.5429, 0.8894], ["Ti", "2a", 0.0318, 0.5845, 0.6193], ["Ti", "2a", 0.0775, 0.0533, 0.8225], ["Ti", "2a", 0.4168, 0.5491, 0.1741], ["Ti", "2a", 0.4726, 0.0858, 0.379], ["O", "2a", 0.0334, 0.3308, 0.5178], ["O", "2a", 0.0297, 0.8959, 0.686], ["O", "2a", 0.0864, 0.7929, 0.9076], ["O", "2a", 0.1033, 0.3861, 0.7266], ["O", "2a", 0.1216, 0.2734, 0.9303], ["O", "2a", 0.1741, 0.6319, 0.1952], ["O", "2a", 0.2233, 0.0508, 0.3924], ["O", "2a", 0.2733, 0.6612, 0.5932], ["O", "2a", 0.3274, 0.0217, 0.8084], ["O", "2a", 0.3834, 0.2782, 0.1028], ["O", "2a", 0.4033, 0.7633, 0.0611], ["O", "2a", 0.4381, 0.4001, 0.3154], ["O", "2a", 0.476, 0.3302, 0.5197], ["O", "2a", 0.4897, 0.8919, 0.2704]], "relaxed_in": "r²SCAN", "starting_structure": "a measured one from the Crystallography Open Database"}, "ground_state": {"method": "r²SCAN", "program": "our DFT code", "energy_above_hull_meV_per_atom": 0, "magnetic_order": "none"}, "notes_on_the_results": {"notes": ["Aligned by the mean electrostatic potential, HSE06's valence-band top lies 0.69 eV below r²SCAN's, and its conduction-band bottom 0.50 eV above r²SCAN's, whose gap is 3.30 eV with the supercell's settings. Unless it is said below, a deep level stays put while those edges move, so its depth changes by that edge's shift.", "The formation energies and levels are from single points in our DFT code with r²SCAN, at the same k-point, on the structures that VASP relaxed: the perfect cell's and the defect's at charges of +3, +2 and +1, and also as the trapped electron distorts it. The elements' energies are our DFT code's too, as the chemical potentials are. The structures, the spins, the orbitals that decide which states count, the band masses and the relaxation that follows a capture are VASP's. So are r²SCAN's own gap and band edges above, and the energy by which the perfect crystal traps a carrier, which therefore compares only roughly with the energies here.", "With r²SCAN, VASP also ran the states that are stable or nearly so in a larger supercell, of 176 atoms whose images lie 13.6 Å apart, but not every run there finished and came to rest. So they all keep the first cell's energies.", "At the level (+3/+2) the electron is localised on a single Ti (one with 6 O neighbours). Its energy is taken from the orbital that it fills, in the distorted cell with that orbital empty, since r²SCAN would spread it out, and moves with the conduction-band bottom from r²SCAN to HSE06. The level (+2/+1) isn't given: a further electron may well be held like the one before it, but this method can't show how deeply. It isn't known whether the defect can turn negative.", "At a charge of +3, it has 9 O at 2.31 to 2.74 Å, and one La atom has moved 0.8 Å away from it. At a charge of +2 the defect has the localised electron. 70% of its orbital is on one Ti. The Ti's 6 bonds to O, of 1.86 to 2.12 Å, change by between −0.01 and +0.14 Å.", "At a charge of +1 it or the atoms near it can rearrange, but the best such structure that was found misses being stable by 0.75 eV where it comes nearest: it has 9 O at 2.33 to 2.80 Å, and one La atom has moved 0.8 Å away from it.", "From its element at 0 K, whatever else that would form, it costs 2.70 eV less.", "At a charge of +2 the defect can capture a hole from the valence-band top, which frees 3.86 eV. The atoms then move, by 2.6 amu^½ Å in mass-weighted distance, and give 0.84 eV to phonons, so the emission peaks at 3.02 eV. Of that relaxation, 0.32 eV is the correction for the cell's size, mostly for the ions' polarisation beyond it. The motion and its forces are only those within the cell. By the forces that set off that motion, the phonons' mean energy is 73 meV, and so the Huang–Rhys factor is 12. That makes the band 0.58 eV wide at half its height in the cold, and 0.62 eV at 300 K. The two states' parabolas cross 2.7 eV up, which is the classical barrier to capture without light. Any error in HSE06's gap passes into these energies. Stiff modes rule the phonons' mean energy, so the Huang–Rhys factor is a lower bound. The hole is taken from its band's edge, though by this method it first traps itself in this crystal, by 0.61 eV, which would lower the zero-phonon line by as much. In our tests in GaN, this method's emission peaks were 0.15 to 0.9 eV too low.", "At a charge of +3 and +1 at least one starting structure didn't settle, or rearranged the whole cell, and is left out. Where La has a partly filled d or f shell, its levels are less sure, since r²SCAN misplaces such a shell.", "These further numbers aren't settled. By r²SCAN's own states, at +3, +2 and +1, without the trapped one, (+2/+1) lies 0.68 eV inside the conduction band. A carrier in a wide orbital is counted from its band edge there, and moves with it from r²SCAN to HSE06. The energy of so spread an electron depends on the cell. At its one k-point, the perfect crystal's lowest empty level lies 0.15 eV above the conduction-band bottom.", "By this method an electron also traps itself in the perfect crystal, by 0.32 eV, so no more than the rest of its depth binds it to the defect. Whether a charge more negative than +1 is stable isn't known, since that turns on an energy that this method can't give.", "These numbers aren't settled, and are only for information. With the Fermi level at the valence-band top, the formation energy came out at 0.38 eV or less at a charge of +1 and 4.86 eV or less at 0. A bound isn't a run's energy, but that of the next charge with a weakly bound carrier added.", "O₂ is taken as no richer than at 1000 K and 1 bar, and all else is at 0 K. With the Fermi level less than 2.65 eV above the valence-band top its energy is below zero, so it would form until it had pushed the Fermi level back."]}, "run_times": {"this_property": ["Our DFT code, r²SCAN single point, 6 runs: from 24 s (88 atoms, 1 k-point) to 3.8 min (89 atoms, 1 k-point, spin-polarised, charged cell) on 4 vCPUs (Intel Xeon), summing to 8.6 min.", "Our DFT code, HSE06 single point with band energies (44 atoms, 12 k-points, bands at 7 k-points): 14 min on 16 vCPUs (AMD EPYC).", "Our DFT code, r²SCAN single point with band energies, 2 runs (44 atoms, 36 k-points): 53 s (bands at 4 k-points) and 3.6 min (bands at 12 k-points) on 4 vCPUs.", "Our DFT code, r²SCAN DFPT Γ-point phonons, permittivity and Born charges with their ground state (44 atoms, 18 k-points, further k-points of its own for the field's response): 3.8 min on 16 vCPUs (AMD EPYC).", "Our DFT code, r²SCAN DFPT Γ-point phonons with their ground state (44 atoms, 72 k-points): 27 min on 16 vCPUs (AMD EPYC).", "pydefect, finite-size charge corrections, 83 runs: 2 to 10 s each on 4 vCPUs, summing to 3.6 min.", "Its runs, timed or not, include those on the perfect crystal, and any on an element, but not those behind its hull of competing phases."]}}